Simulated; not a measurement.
{"formula": "Cs3TlCa2Br9", "space_group": "P-3m1", "property": "relaxed structure and formation energy", "method": {"name": "r²SCAN+rVV10", "program": "our DFT code"}, "notes": ["A learned potential took the relaxation's first steps, and DFT finished it. No distortion of lower symmetry was looked for, except any that an order of spins or orbitals brings, so the crystal may be unstable against one.", "The values with spin–orbit coupling rest on a further run, with no atom moved and the spins started along c. All the others leave it out. In our tests on six compounds, our DFT code and VASP differed by 0.01 eV per atom on average in the coupling's effect on the formation energy.", "The hull is built from a list of measured and predicted phases of these elements, in the same method. Most of those were relaxed by a learned potential and then loosely by DFT, which in a few left the potential's cell as it was.", "Without spin–orbit coupling, which lowers free atoms of Tl, Pb, Bi and Po, the cohesive energy is too high.", "A label such as Cs1 counts that element's sites, in the structure's order.", "The formation energy is relative to bcc Cs, hcp Tl, fcc Ca and solid Br₂.", "Our list of phases has no other structure of this formula, so none was compared.", "Its gap is called direct or indirect in the zone of the magnetic cell, which is twice as large as the crystal's primitive cell and folds its bands.", "r²SCAN+rVV10 can choose the wrong magnetic order, or give one to a crystal that really has none."], "caution": "Some of these results are doubtful; see the notes after them.", "structure": {"cell": {"a": 8.063, "c": 9.884}, "sites": [["Cs", "1a", 0, 0, 0], ["Cs", "2d", "1/3", "2/3", 0.3377], ["Tl", "1b", 0, 0, 0.5], ["Ca", "2d", "1/3", "2/3", 0.8387], ["Br", "3e", 0.5, 0, 0], ["Br", "6i", 0.1697, 0.8303, 0.6689]], "relaxed_in": "r²SCAN+rVV10", "before_relaxation": {"source": "a calculated one from the Alexandria database", "space_group": "P-3m1", "cell": {"a": 8.238, "c": 10.102}, "sites": [["Cs", "1a", 0, 0, 0], ["Cs", "2d", "1/3", "2/3", 0.3415], ["Tl", "1b", 0, 0, 0.5], ["Ca", "2d", "1/3", "2/3", 0.8404], ["Br", "3e", 0.5, 0, 0], ["Br", "6i", 0.1712, 0.8288, 0.6681]]}}, "values": {"formation_energy_eV_per_atom": -1.887, "energy_above_hull_meV_per_atom": 51, "cohesive_energy_eV_per_atom": 3.38, "band_gap_eV": 0.24, "gap_is_direct": false, "least_direct_gap_eV": 0.38, "density_g_per_cm3": 4.18, "volume_Å3_per_atom": 37.1, "magnetic_order": "antiferromagnetic", "kind_of_order_is_decided_in_this_method": true, "net_moment_μB_per_formula_unit": 0.0, "formation_energy_with_spin_orbit_eV_per_atom": -1.876, "band_gap_with_spin_orbit_eV": 0.24, "dimensions_of_bonding": 3, "is_polar": false, "nearest_neighbours_Å": {"Ca–Br": 2.82, "Tl–Br": 2.9, "Cs–Br": 3.99}, "neighbours": {"Cs1": "12 Br (6 at 4.03 and 6 at 4.04 Å) [CsBr₁₂ cuboctahedron]", "Cs2": "12 Br (3 at 3.99, 6 at 4.03 and 3 at 4.07 Å) [CsBr₁₂ cuboctahedron]", "Tl": "6 Br at 2.90 Å [TlBr₆ octahedron]", "Ca": "6 Br (3 at 2.82 and 3 at 2.83 Å) [CaBr₆ octahedron]", "Br1": "2 Ca at 2.82 Å (180° apart) and 4 Cs (2 at 4.03 and 2 at 4.07 Å)", "Br2": "1 Ca at 2.83 Å, 1 Tl at 2.90 Å and 4 Cs (1 at 3.99, 2 at 4.03 and 1 at 4.04 Å)"}, "lowest_mixture_of_other_formulas": [{"formula": "CsCaBr3", "space_group": "I4/mcm", "share_of_atoms": 0.667, "formation_energy_eV_per_atom": -2.256, "structure_is_by_analogy": true}, {"formula": "Cs11Tl6Br29", "space_group": "C2", "share_of_atoms": 0.256, "formation_energy_eV_per_atom": -1.36, "structure_is_by_analogy": true}, {"formula": "TlBr", "space_group": "Pm-3m", "share_of_atoms": 0.067, "formation_energy_eV_per_atom": -0.954, "structure_is_from": "the Materials Project"}, {"formula": "CsBr", "space_group": "Pm-3m", "share_of_atoms": 0.011, "formation_energy_eV_per_atom": -2.06, "structure_is_from": "the Materials Project"}], "energy_above_that_mixture_meV_per_atom": 51}, "notes_on_the_results": {"notes": ["Through its 6 Br, Tl shares corners with 6 Ca. Through its 6 Br, Ca shares corners with 3 Tl and 3 Ca (Ca–Br–Ca 180°). That count leaves out Cs.", "A non-collinear magnetic order, of which none was calculated, is likely to be lower.", "In its magnetic order, a distortion shifts atoms by up to 0.01 Å, which is averaged out in the structure that is given.", "Spin–orbit coupling changes the gap by at most a third, and on average narrows the direct gaps by under a third of the least one, so the bands are taken not to be inverted by it.", "In r²SCAN+rVV10, a gap as narrow as this crystal's is often half the real one, or less.", "By the formula's charges, its Tl has a partly filled s shell, so in the real crystal those ions may split into two valences, and have no moments. In our tests the lowest forms of BaBiO₃, SrBiO₃ and BiO₂ had two Bi sites and no moments."], "on_the_method": {"known_error": "On compounds with a large volume per atom in our tests, it missed measured formation enthalpies by 0.06 eV per atom and volumes by 1.7% on average. Its competing phases and elements may have used any of our builds. Put on one zero, their energies agreed within 0.13 meV per atom in nine of ten, but about one magnetic run in fifty ended in another state."}}, "run_times": {"relaxation_and_ground_state": ["The learned potential PET-MAD, first guess at the structure, which DFT may not use (15 atoms): 11 s on 4 vCPUs (AMD EPYC).", "Our DFT code, r²SCAN+rVV10 single point, 3 runs (15 atoms): from 12 s (36 k-points, light settings) to 32 s (18 k-points, spin-polarised) on 4 vCPUs (Intel Xeon), summing to 70 s.", "Our DFT code, r²SCAN+rVV10 single point, 5 runs (spin-polarised, light settings): from 13 s (15 atoms, 4×4×4 k-mesh) to 62 s (30 atoms, 32 k-points) on 16 vCPUs (Intel Xeon), summing to 2.7 min.", "Our DFT code, r²SCAN+rVV10 relaxation, 3 runs (spin-polarised): from 21 s (15 atoms, 144 k-points, 2 steps) to 59 s (15 atoms, 100 k-points, 6 steps) on 16 vCPUs, summing to 2.2 min.", "Our DFT code, r²SCAN+rVV10 single point with band energies, 4 runs (30 atoms, spin-polarised): from 43 s (12 k-points, bands at 12 k-points) to 2.6 min (72 k-points, bands at 66 k-points) on 16 vCPUs (Intel Xeon), summing to 6.6 min.", "Our DFT code, r²SCAN+rVV10+SOC single point with band energies, 2 runs (30 atoms, 12 k-points): 2.6 min (with a search for the band edges over many further k-points) and 3.2 min (bands at 12 k-points) on 16 vCPUs (Intel Xeon).", "Together these used 4.7 vCPU-hours."]}}